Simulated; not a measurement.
{"formula": "Ca3La2Mg4", "space_group": "P-3m1", "property": "magnetic moments under pressure", "method": {"name": "r²SCAN, from cells of slightly less and more volume with the shape and atoms relaxed, at 0 K", "program": "dft", "known_error": "In our tests of r²SCAN on three strongly magnetic metals, the net moment's fall with pressure was within 12% of the measured one in two of them, but three times too small in YFe₂, and in 29 crystals whose d ln m/d ln V was 1 or more, another meta-GGA found no magnetic order in half, and typically differed by a factor of two in the rest."}, "caution": "The crystal's structure or ground state is in some doubt; see the notes after the results.", "values": {"log_moment_slope_with_log_volume": -2.92, "hydrostatic_bulk_modulus_GPa": 27.9}, "structure": {"cell": {"a": 5.67, "c": 10.609}, "sites": [["Ca", "1a", 0, 0, 0], ["Ca", "2d", "1/3", "2/3", 0.4253], ["La", "2d", "1/3", "2/3", 0.7965], ["Mg", "2c", 0, 0, 0.3421], ["Mg", "2d", "1/3", "2/3", 0.1085]], "relaxed_in": "r²SCAN", "starting_structure": "a calculated one from the Alexandria database"}, "ground_state": {"method": "r²SCAN", "program": "dft", "energy_above_hull_meV_per_atom": 49, "magnetic_order": "ferromagnetic", "kind_of_order_is_decided_in_this_method": false}, "notes_on_the_results": {"notes": ["With 2% less and more volume (steps of 0.02 in ln V), and the shape and atoms relaxed, in the same magnetic order, the pressure changes by +0.58 and −0.54 GPa, which is a bulk modulus of 27.9 GPa. Each 1% of volume changes a by 0.32% and c by 0.35%.", "The integral of the spin density's size, which is 0.14 μB per atom, changes by +6.26% when squeezed and by −5.42% when stretched, so d ln m/d ln V is −2.92. The net moment changes by +0.085 and −0.076 μB per formula unit.", "The remaining notes are on the crystal's structure and ground state.", "The magnetic order is undecided, since a rougher run with opposed spins, which are slight within the atomic spheres, ended near or below parallel spins and wasn't followed up. DFT often gives a metal weak moments that the real one lacks, so this one's may not be real."]}, "run_times": {"this_property": ["r²SCAN relaxation in a fixed cell, 7 runs (9 atoms, 375 k-points, spin-polarised): from 22 s (1 step) to 52 s (3 steps) on 16 vCPUs, summing to 4.4 min."]}}